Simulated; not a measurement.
{"formula": "BaZrO3", "space_group": "I4/mcm", "property": "point defect", "of": {"defect": "O vacancy", "site": ["O", "4a", 0, 0, 0.25]}, "method": {"name": "HSE06 supercell at one k-point, with the atoms held where r²SCAN left them after a search in PBEsol, and corrected for its size", "program": "VASP 6.6.1, with our DFT code for the band gap and the permittivities, and pydefect 0.10.1 for the correction", "known_error": "Seven anion vacancies' levels were 0.5 eV from measured ones on average."}, "notes": ["The remaining notes are on the crystal's structure and ground state.", "The gap in r²SCAN is typically 20 to 30% too narrow, by our tests."], "caution": "Some of these results are doubtful; see the notes after them.", "values": {"host_band_gap_eV": 4.7, "stable_charges": [2, 1, 0], "further_charges_may_be_stable": true, "transition_levels": [{"charges": "+2/+1", "above_valence_band_eV": 3.39, "below_conduction_band_eV": 1.31}, {"charges": "+1/0", "above_valence_band_eV": 4.19, "below_conduction_band_eV": 0.51}]}, "structure": {"cell": {"a": 5.946, "c": 8.412}, "sites": [["Ba", "4b", 0, 0.5, 0.25], ["Zr", "4c", 0, 0, 0], ["O", "4a", 0, 0, 0.25], ["O", "8h", 0.2429, 0.7429, 0]], "relaxed_in": "r²SCAN", "starting_structure": "a calculated one from the Materials Project"}, "ground_state": {"method": "r²SCAN", "program": "our DFT code", "energy_above_hull_meV_per_atom": 0, "magnetic_order": "none"}, "notes_on_the_results": {"notes": ["Charges from +2 to 0 were calculated, in a supercell of 60 atoms whose images lie 10.3 Å apart. There, at one mean-value k-point, away from Γ, VASP relaxed eight defect structures with PBEsol, and then, with r²SCAN, the best at each charge that the defect held. A relaxation stops, often at its first step in the second functional, once it is predicted to gain under 4 meV more in the first or 8 meV in the second, and that gain is counted. One that runs out of steps may have up to 50 meV left. The size correction (after Kumagai and Oba) uses a static permittivity of 53. Of two sites it is on the one that is lowest at a charge of +2, by 0.12 eV in PBEsol. Its other charges were started only there, and on another site its levels may differ.", "VASP then ran HSE06 on three of the defect's structures and on the perfect cell, with the atoms held. Those are the states that were stable in r²SCAN or might become so, and the hybrid hasn't tested any other charge. The valence-band top is the perfect cell's highest level, moved by r²SCAN's step from its k-point to the true top, and the gap of 4.7 eV is HSE06's by our DFT code.", "As the Fermi level rises through the gap, the defect's charge goes from +2 to +1, then 0. (+2/+1) lies 3.39 eV above the valence-band top and 1.31 eV below the conduction-band bottom. (+1/0) lies 4.19 eV above the valence-band top and 0.51 eV below the conduction-band bottom. No negative state was found to be stable in the gap.", "Counting from the valence-band top, the study from r²SCAN's energies, in the same gap, has (+2/+1) at 3.40 eV; (+1/0) at 4.25 eV.", "At a charge of +2, its 2 nearest Zr (at first 2.10 Å away) move about 0.2 Å outwards. At a charge of +1, with one unpaired electron and 42% of the atoms' spin on two Zr, its 2 nearest Zr (at first 2.10 Å away) move about 0.1 Å outwards. At a charge of 0, its 2 nearest Zr (at first 2.10 Å away) move about 0.05 Å outwards.", "No run was made at a negative charge, since the search stops where PBEsol shows no level of the defect's own for more electrons, so such a state isn't ruled out.", "HSE06 often makes so wide a gap too narrow, by a few tenths of an eV or, in the widest, by over 2 eV, so levels may lie further from one edge or both than is given, and one just inside the true gap may be missed."]}, "run_times": {"this_property": ["Our DFT code, r²SCAN single point, 2 runs (10 atoms): 7 s (75 k-points) and 11 s (245 k-points) on 4 vCPUs (AMD EPYC).", "Our DFT code, HSE06 single point (10 atoms, 75 k-points): 12 s on 16 vCPUs (AMD EPYC).", "Our DFT code, r²SCAN single point with band energies (10 atoms, 5×5×5 k-mesh, bands at 4 k-points): 5 s on 4 vCPUs (AMD EPYC).", "Our DFT code, r²SCAN DFPT Γ-point phonons, permittivity and Born charges with their ground state (10 atoms, 75 k-points, further k-points of its own for the field's response): 11 s on 16 vCPUs (AMD EPYC).", "pydefect, finite-size charge corrections, 9 runs: 2 to 3 s each on 4 vCPUs, summing to 25 s.", "Its runs, timed or not, include those on the perfect crystal, and the semilocal search for the defect's structures."]}}